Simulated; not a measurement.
{"formula": "BiSb3Te6", "space_group": "R-3m", "property": "point defect", "of": {"defect": "Te on Sb's site"}, "method": {"name": "HSE06 supercell at one k-point, with the atoms held where r²SCAN+rVV10 left them after a search in PBEsol, and corrected for its size", "program": "VASP 6.6.1, with our DFT code for the band gap and the permittivities, and pydefect 0.10.1 for the correction", "known_error": "This sort of defect wasn't checked systematically, but donors' levels deeper than 0.1 eV were 0.3 eV from measured ones on average, and anion vacancies' 0.5 eV."}, "notes": ["Charges from +1 to −1 were calculated, in a supercell of 60 atoms whose images lie 11.5 Å apart. There, at one mean-value k-point, away from Γ, VASP relaxed nine defect structures with PBEsol, and then, with r²SCAN+rVV10, the best at each charge that the defect held. A relaxation stops, often at its first step in the second functional, once it is predicted to gain under 4 meV more in the first or 8 meV in the second, and that gain is counted. One that runs out of steps may have up to 50 meV left. The size correction (after Kumagai and Oba) uses a static permittivity of 26 to 154 by axis, from our DFT code's perturbation theory with r²SCAN. That functional gives this crystal a direct gap of only 0.39 eV, so the permittivity is a rough one, from a coarse k-mesh that avoids the points of high symmetry.", "Only the nearest neighbours are listed, so longer bonds may be left out.", "The remaining notes are on the crystal's structure and ground state.", "The ground state's band edges weren't searched for again with spin–orbit coupling, so its gap with that may be too wide. The ground state's two gaps alone don't show whether spin–orbit coupling has inverted the bands.", "Without spin–orbit coupling, the gap in r²SCAN+rVV10 of a compound of Pb, Bi or Po can be far wider than the real one, as it is in PbTe and Bi₂Te₃.", "With spin–orbit coupling a gap in r²SCAN+rVV10 is usually too narrow, unless the bands are inverted, so it needn't be nearer the real one than the gap without."], "structure": {"cell": {"a": 8.628, "c": 31.106}, "sites": [["Bi", "6c", 0, 0, 0.3984], ["Sb", "18h", 0.1659, 0.8341, 0.9363], ["Te", "3a", 0, 0, 0], ["Te", "6c", 0, 0, 0.2162], ["Te", "9e", 0.5, 0, 0], ["Te", "18h", 0.1621, 0.8379, 0.1192]], "relaxed_in": "r²SCAN+rVV10", "starting_structure": "an ordered model of a disordered alloy, made by putting other elements into a structure from the Materials Project or the Crystallography Open Database and relaxing it with the learned potential PET-OMat"}, "values": {"host_band_gap_eV": 0.52, "stable_charges": [1, -1], "further_charges_may_be_stable": true, "transition_levels": [{"charges": "+1/-1", "above_valence_band_eV": 0.34, "below_conduction_band_eV": 0.18}]}, "ground_state": {"method": "r²SCAN+rVV10", "program": "our DFT code", "energy_above_hull_meV_per_atom": 0, "magnetic_order": "none"}, "notes_on_the_results": {"notes": ["VASP then ran HSE06 on three of the defect's structures and on the perfect cell, with the atoms held. Those are the states that were stable in r²SCAN or might become so, and the hybrid hasn't tested any other charge. The valence-band top is the perfect cell's highest level, moved by r²SCAN's step from its k-point to the true top, and the gap of 0.5 eV is HSE06's by our DFT code. These values leave out spin–orbit coupling, which narrows the ground state's gap by 0.20 eV.", "As the Fermi level rises through the gap, the defect's charge goes from +1 to −1. (+1/−1) lies 0.34 eV above the valence-band top and 0.18 eV below the conduction-band bottom. It takes more than one electron at once, but there the charge 0 lies 0.07 eV higher, so near that a negative U isn't shown.", "Counting from the valence-band top, the study from r²SCAN+rVV10's energies, in the same gap, has (+1/−1) at 0.37 eV.", "At a charge of +1, it has 6 Te at 3.02 to 3.17 Å, where Sb had 6 Te at 3.00 to 3.19 Å. At a charge of −1, it has 5 Te at 2.94 to 3.36 Å, where Sb had 6 Te at 3.00 to 3.19 Å."]}, "run_times": {"this_property": ["Our DFT code, r²SCAN single point (20 atoms, 16 k-points): 11 s on 4 vCPUs (AMD EPYC).", "Our DFT code, r²SCAN single point (20 atoms, 108 k-points): 8 s on 16 vCPUs (AMD EPYC).", "Our DFT code, r²SCAN single point with band energies, 3 runs (20 atoms, 49 k-points): from 10 s (bands at 14 k-points) to 16 s (bands at 39 k-points) on 16 vCPUs (AMD EPYC), summing to 37 s.", "Our DFT code, r²SCAN single point with band energies (20 atoms, 36 k-points, bands at 4 k-points): 14 s on 4 vCPUs (AMD EPYC).", "Our DFT code, HSE06 single point with band energies (20 atoms, 25 k-points, bands at 5 k-points): 3.6 min on 32 vCPUs (AMD EPYC).", "Our DFT code, r²SCAN DFPT permittivity and Born charges with their ground state (20 atoms, 16 k-points): 5.5 min on 16 vCPUs (AMD EPYC).", "Our DFT code, r²SCAN DFPT Γ-point phonons with their ground state (20 atoms, 16 k-points): 32 min on 16 vCPUs (AMD EPYC).", "pydefect, finite-size charge corrections, 10 runs: 2 to 3 s each on 4 vCPUs, summing to 22 s.", "Its runs, timed or not, include those on the perfect crystal, and the semilocal search for the defect's structures."]}}